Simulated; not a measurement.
{"formula": "K4TlNp3Se8", "space_group": "R-3m", "property": "magnetic ground state among collinear orders", "method": {"name": "r²SCAN+rVV10", "program": "dft", "known_error": "On compounds of Ce, Yb and the actinides in our tests, it told rightly whether a magnet has a net moment or is an antiferromagnet in 29 of 41, and gave moments to 30 of 43 that have no magnetic order."}, "notes": ["The moments are spins alone, and a site's is that within a sphere whose radius is about 0.4 of its atom's shortest bond.", "A label such as Se1 counts that element's sites, in the structure's order.", "The values with spin–orbit coupling rest on a further run, with no atom moved and the spins started along c. All the others leave it out. A small change in an actinide's spin doesn't show that the coupling matters little.", "A partly filled 5f shell has several states in r²SCAN, and a calculation can end in one that is up to 0.1 eV per atom above the lowest, with another gap and another ranking of the magnetic orders.", "The moments on neptunium are the spins alone, without the orbital moment, which opposes the spin and is usually as large or larger. The real moments on neptunium, and their order, may be quite different, or they may vanish.", "r²SCAN+rVV10 can give a metal moments that are too large, or that the real one lacks, and can choose the wrong order."], "caution": "Some of these results are doubtful; see the notes after them.", "values": {"magnetic_order": "antiferromagnetic", "kind_of_order_is_decided_in_this_method": false, "net_moment_μB_per_formula_unit": 0.0, "site_moments_μB": {"Tl": [0.07, -0.07], "Np": [3.49, -3.49], "Se1": [0.08, -0.08], "Se2": [0.1, -0.1]}, "with_spin_orbit": {"sizes_of_spin_moments_μB": {"Np": 3.21}}, "without_it_on_the_same_k_points": {"sizes_of_spin_moments_μB": {"Np": 3.49}}, "list_of_orders": [{"order": "the ground state's order (spins opposed in none of the Np–Np pairs at 4.34 Å and all at 7.84 Å)", "energy_meV_per_magnetic_atom": -105}, {"order": "spins opposed in 2/3 of the Np–Np pairs at 4.34 Å and 2/3 at 7.84 Å", "energy_meV_per_magnetic_atom": -76}, {"order": "spins opposed in 2/3 of the Np–Np pairs at 4.34 Å and 1/3 at 7.84 Å", "energy_meV_per_magnetic_atom": -72}, {"order": "parallel spins", "energy_meV_per_magnetic_atom": 0}]}, "structure": {"cell": {"a": 8.633, "c": 22.458}, "sites": [["K", "3a", 0, 0, 0], ["K", "9e", 0.5, 0, 0], ["Tl", "3b", 0, 0, 0.5], ["Np", "9d", 0.5, 0, 0.5], ["Se", "6c", 0, 0, 0.2368], ["Se", "18h", 0.1583, 0.8417, 0.097]], "relaxed_in": "r²SCAN+rVV10", "starting_structure": "a calculated one from the Alexandria database"}, "ground_state": {"method": "r²SCAN+rVV10", "program": "dft", "energy_above_hull_meV_per_atom": 23}, "notes_on_the_results": {"notes": ["By their coarse meshes of k-points, the list's energies can be several meV off.", "The magnetic order is undecided, since the states that were compared may fill their orbitals differently. The values are for the one that ends lowest. Spins are parallel out to 7.48 Å, and opposed in all of the Np–Np pairs at 7.89 Å and in none at 8.63 Å. The spins form alternating (001) layers, 7.5 Å apart.", "This is the lowest state found from four collinear starts. The list's distances and energies, per Np, are from rougher runs with fewer k-points, on the structure relaxed from parallel spins. With the two compared states relaxed and with the full k-points, this state lies 124 meV per Np below parallel spins.", "Started afresh as the opposed orders were, parallel spins lie at −105 meV per Np too, with another filling of the orbitals. So the differences from parallel spins in the list aren't couplings of the spins, and the order is in doubt.", "The ground state's Fermi level lies about 0.4 eV below a gap of about 0.8 eV, with 4 holes between them for every 32 atoms. r²SCAN puts the filled 5f levels of neptunium too high and the empty ones too low, which can close a gap.", "Spin–orbit coupling takes the ground state's density of states at the Fermi level from 0.29 to 0.46 per eV per atom."]}}